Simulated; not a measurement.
{"formula": "Sc3InS6", "space_group": "R3", "property": "Seebeck coefficient against doping and temperature", "of": {"carriers": "holes"}, "method": {"name": "Boltzmann equation at a constant relaxation time, on r²SCAN's bands with spin–orbit coupling", "program": "The DFT code and BoltzTraP2 26.3.1", "known_error": "In our only tests with gaps over 1 eV in r²SCAN, on three oxides and TiCoSb, whose gaps reach 2.2 eV, it fell short of all 14 measured coefficients, typically by a third."}, "notes": ["BoltzTraP2 interpolated the bands from 293 k-points that symmetry leaves distinct, and misses further points near the edges by about 2 meV.", "Each mass is that of one parabolic band with as many holes and the same conductivity or Seebeck coefficient.", "The values without an axis are for grains of all orientations side by side.", "While one sign of carrier conducts, the coefficient depends on how the relaxation time changes with energy, and not on its length. The second set of values has scattering in proportion to the density of states, which in doped crystals missed measurements by more, nearly always falling short, and sometimes had the wrong sign.", "Doping only moves the Fermi level in the static crystal's bands, which is crude at 10²¹ per cm³. Phonon drag and polarons are left out, and whether the crystal can be so doped or so heated isn't calculated.", "The remaining notes are on the crystal's structure and ground state.", "The gap in r²SCAN is typically 20 to 30% too narrow, by our tests."], "caution": "Some of these results are doubtful; see the notes after them.", "values": {"net_doping_per_cm3": [1e+18, 1e+19, 1e+20, 1e+21], "seebeck_coefficient_microvolt_per_K": {"300 K": [493, 303, 156, 78], "600 K": [657, 461, 277, 136], "900 K": [742, 544, 350, 178]}, "seebeck_coefficient_with_scattering_by_density_of_states_microvolt_per_K": {"300 K": [390, 199, 54, 15], "600 K": [524, 327, 147, 37], "900 K": [612, 414, 223, 72]}, "seebeck_coefficient_by_axis_microvolt_per_K": {"a": {"300 K": [526, 334, 174, 72], "600 K": [669, 472, 283, 129], "900 K": [742, 544, 349, 171]}, "c": {"300 K": [459, 269, 128, 89], "600 K": [639, 443, 267, 150], "900 K": [742, 544, 353, 189]}}, "conductivity_over_relaxation_time_1e18_per_ohm_m_s": {"300 K": [0.03, 0.29, 2.4, 17], "600 K": [0.02, 0.2, 1.9, 15], "900 K": [0.015, 0.15, 1.5, 13]}, "conductivity_over_relaxation_time_by_axis_1e18_per_ohm_m_s": {"a": {"300 K": [0.023, 0.23, 2.2, 17], "600 K": [0.019, 0.19, 1.8, 15], "900 K": [0.015, 0.14, 1.4, 12]}, "c": {"300 K": [0.044, 0.41, 2.8, 17], "600 K": [0.024, 0.23, 2.1, 16], "900 K": [0.017, 0.17, 1.6, 14]}}, "undoped_seebeck_coefficient_microvolt_per_K": {"900 K": -214}, "undoped_seebeck_coefficient_with_scattering_by_density_of_states_microvolt_per_K": {"900 K": 117}, "undoped_seebeck_coefficient_by_axis_microvolt_per_K": {"a": {"900 K": -350}, "c": {"900 K": 154}}, "undoped_conductivity_over_relaxation_time_1e18_per_ohm_m_s": {"900 K": 0.00018}, "undoped_conductivity_over_relaxation_time_by_axis_1e18_per_ohm_m_s": {"a": {"900 K": 0.0002}, "c": {"900 K": 0.00015}}, "undoped_carriers_of_each_sign_per_cm3": {"900 K": 4900000000000000.0}, "fermi_level_below_the_valence_band_top_eV": {"300 K": [-0.08, -0.02, 0.06, 0.2], "600 K": [-0.24, -0.12, 0.0, 0.17], "900 K": [-0.45, -0.27, -0.09, 0.12]}, "conductivity_mass_in_electron_masses": {"300 K": [0.94, 0.97, 1.2, 1.7], "600 K": [1.4, 1.4, 1.5, 1.9], "900 K": [1.8, 1.8, 1.9, 2.2]}, "seebeck_mass_in_electron_masses": {"300 K": [1.0, 1.0, 1.4, 2.7], "600 K": [1.8, 1.8, 2.0, 2.7], "900 K": [2.3, 2.3, 2.3, 2.6]}, "highest_power_factor_over_relaxation_time_1e10_W_per_m_K2_s": {"300 K": 10, "600 K": 28, "900 K": 40}, "doping_at_that_power_factor_per_cm3": {"300 K": 1e+21, "600 K": 1e+21, "900 K": 1e+21}, "seebeck_coefficient_at_that_power_factor_microvolt_per_K": {"300 K": 78, "600 K": 136, "900 K": 178}, "with_a_coefficient_of_at_least_100_microvolt_per_K": {"highest_power_factor_over_relaxation_time_1e10_W_per_m_K2_s": {"300 K": 8.6}, "doping_at_that_power_factor_per_cm3": {"300 K": 4e+20}, "seebeck_coefficient_at_that_power_factor_microvolt_per_K": {"300 K": 100}}, "gap_of_these_bands_eV": 1.77}, "structure": {"cell": {"a": 6.495, "c": 17.626}, "sites": [["Sc", "3a", 0, 0, 0], ["Sc", "3a", 0, 0, 0.1958], ["Sc", "3a", 0, 0, 0.5049], ["In", "3a", 0, 0, 0.7017], ["S", "9b", 0.0015, 0.69, 0.5972], ["S", "9b", 0.0107, 0.3102, 0.0975]], "relaxed_in": "r²SCAN", "starting_structure": "a calculated one from the Alexandria database"}, "ground_state": {"method": "r²SCAN", "program": "dft", "energy_above_hull_meV_per_atom": 45, "magnetic_order": "none"}, "notes_on_the_results": {"notes": ["The bands have a gap of 1.77 eV, against a gap of 1.79 eV without spin–orbit coupling.", "Within 0.3 eV of their top, the valence bands have maxima at Γ (one valley), at Γ (one valley, 0.05 eV lower) and at Γ (one valley, 0.14 eV lower).", "The undoped values hang on the gap, and the coefficient above all on the assumption that electrons and holes have the same relaxation time. At 900 K the two sets disagree even in its sign, so the bands alone don't settle it. At 900 K they hold only for a perfect crystal, since a real one's defects can outnumber so few carriers. At 900 K the coefficient can be tens of μV/K off, since the sums count no state over 18 kT from the Fermi level. At 300 and 600 K the gap is too wide for the sums to give them.", "The highest power factor is sought among the dopings of 10¹⁷ to 10²¹ per cm³ that give the coefficient the carriers' own sign, and leave the Fermi level within 0.5 eV of the gap. At 300, 600 and 900 K it is still rising at one of those limits. At 300 K its coefficient is under 100 μV/K in size, so the carriers' own conduction of heat would leave a poor thermoelectric."]}, "run_times": {"this_property": ["r²SCAN+SOC single point with band energies, 3 runs (10 atoms, 50 k-points): from 18 s (bands at 40 k-points) to 38 s (bands at 170 k-points) on 16 vCPUs (AMD EPYC), summing to 89 s.", "BoltzTraP2, band interpolation and Boltzmann transport (10 atoms, 18 bands, 293 irreducible k-points): 9 s on 4 vCPUs (AMD EPYC).", "BoltzTraP2, band interpolation and search for valleys (10 atoms, 18 bands, 293 irreducible k-points): 5 s on 4 vCPUs (AMD EPYC).", "Together these used 25 vCPU-minutes."]}}